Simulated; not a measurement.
{"formula": "Ca2Rh4Ga3Ge", "space_group": "P-4m2", "property": "relaxed structure and formation energy", "method": {"name": "r²SCAN", "program": "dft", "known_error": "On alloys and other crystals with few anions or none in our tests, it missed measured formation enthalpies by 0.05 eV per atom and volumes by 1.5% on average. Its competing phases and elements may have used any of our builds. Put on one zero, their energies agreed within 0.13 meV per atom in nine of ten, but about one magnetic run in fifty ended in another state."}, "notes": ["A learned potential took the relaxation's first steps, and DFT finished it. No distortion of lower symmetry was looked for, except any that an order of spins or orbitals brings, so the crystal may be unstable against one.", "The hull is built from a list of measured and predicted phases of these elements, in the same method. Most of those were relaxed by a learned potential and then loosely by DFT, which in a few left the potential's cell as it was.", "In our tests the cohesive energies of 22 transition metals missed by 0.4 eV per atom on average, and a compound carries its elements' errors in proportion.", "The states at the Fermi level are averaged over about 0.1 eV.", "A label such as Rh1 counts that element's sites, in the structure's order.", "The formation energy is relative to fcc Ca, fcc Rh, α-Ga and diamond Ge.", "Our list of phases has no other structure of this formula, so none was compared."], "values": {"formation_energy_eV_per_atom": -0.753, "energy_above_hull_meV_per_atom": 51, "cohesive_energy_eV_per_atom": 4.59, "band_gap_eV": 0.0, "states_at_fermi_level_per_eV_per_atom": 0.38, "unenhanced_sommerfeld_coefficient_mJ_per_K2_per_mol_of_atoms": 0.89, "density_g_per_cm3": 7.11, "volume_Å3_per_atom": 18.06, "magnetic_order": "none", "dimensions_of_bonding": 3, "is_polar": false, "nearest_neighbours_Å": {"Rh–Ga": 2.46, "Rh–Ge": 2.46, "Ca–Rh": 3.15}, "neighbours": {"Ca": "8 Rh (4 at 3.15 and 4 at 3.35 Å), 7 Ga (4 at 3.25, 2 at 3.33 and 1 at 3.47 Å) and 2 Ge at 3.33 Å", "Rh1 and Rh2": "4 Ga at 2.47 Å, 4 Rh at 3.06 Å and 4 Ca at 3.15 Å [distorted cuboctahedron]", "Rh3": "3 Ga (2 at 2.46 and 1 at 2.47 Å), 2 Ge at 2.46 Å and 4 Ca at 3.35 Å", "Ga1": "4 Rh at 2.46 Å, 4 Ge at 3.06 Å and 4 Ca at 3.33 Å", "Ga2": "5 Rh at 2.47 Å and 5 Ca (4 at 3.25 and 1 at 3.47 Å)", "Ge": "4 Rh at 2.46 Å, 4 Ga at 3.06 Å and 4 Ca at 3.33 Å"}, "shortest_distances_of_other_pairs_Å": {"Ga–Ga": 3.87}, "lowest_mixture_of_other_formulas": [{"formula": "CaRh2Ga2", "space_group": "I4/mmm", "share_of_atoms": 0.5, "formation_energy_eV_per_atom": -0.777, "structure_is_from": "OQMD"}, {"formula": "CaRh2GaGe", "space_group": "I4mm", "share_of_atoms": 0.5, "formation_energy_eV_per_atom": -0.83, "structure_is_from": "OQMD"}], "energy_above_that_mixture_meV_per_atom": 51}, "structure": {"cell": {"a": 4.327, "c": 9.646}, "sites": [["Ca", "2g", 0, 0.5, 0.2372], ["Rh", "1a", 0, 0, 0], ["Rh", "1b", 0.5, 0.5, 0], ["Rh", "2g", 0, 0.5, 0.6216], ["Ga", "1c", 0.5, 0.5, 0.5], ["Ga", "2g", 0, 0.5, 0.8775], ["Ge", "1d", 0, 0, 0.5]], "relaxed_in": "r²SCAN", "before_relaxation": {"source": "a calculated one from the Alexandria database", "space_group": "P-4m2", "cell": {"a": 4.374, "c": 9.705}, "sites": [["Ca", "2g", 0, 0.5, 0.2372], ["Rh", "1a", 0, 0, 0], ["Rh", "1b", 0.5, 0.5, 0], ["Rh", "2g", 0, 0.5, 0.6213], ["Ga", "1c", 0.5, 0.5, 0.5], ["Ga", "2g", 0, 0.5, 0.8766], ["Ge", "1d", 0, 0, 0.5]]}}, "notes_on_the_results": {"notes": ["No lower state came from starting with parallel or opposed spins."]}, "run_times": {"relaxation_and_ground_state": ["The learned potential PET-MAD, first guess at the structure, which DFT may not use (10 atoms): 9 s on 4 vCPUs (AMD EPYC).", "r²SCAN single point, 8 runs (10 atoms): from 12 s (192 k-points, light settings) to 32 s (192 k-points, spin-polarised, light settings) on 4 vCPUs (AMD EPYC), summing to 2.8 min.", "r²SCAN single point, 4 runs (20 atoms, spin-polarised, light settings): from 17 s (98 k-points) to 31 s (96 k-points) on 16 vCPUs (AMD EPYC), summing to 92 s.", "r²SCAN relaxation (10 atoms, 216 k-points, 5 steps): 30 s on 4 vCPUs (AMD EPYC).", "r²SCAN relaxation (10 atoms, 486 k-points, 5 steps): 14 s on 16 vCPUs (AMD EPYC).", "r²SCAN single point with band energies (10 atoms, 256 k-points, bands at 126 k-points): 17 s on 16 vCPUs (AMD EPYC).", "Together these used 47 vCPU-minutes."]}}